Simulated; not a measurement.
{"formula": "Tl2UO2Cl4", "space_group": "C2/m", "property": "effective masses", "method": {"name": "r²SCAN+rVV10 without spin–orbit coupling or phonons, as the bare bands' conductivity masses, averaged over each edge's carriers at 300 K", "program": "The DFT code and BoltzTraP2 26.3.1"}, "notes": ["A carrier's mass is the harmonic mean over directions.", "The distance to the next band is the least at one k-point, among the states within 0.1 eV of the edge.", "A density-of-states mass gives the effective density of states at 300 K, and can lie under the conductivity mass where a band isn't parabolic.", "Values are capped at 50 mₑ. A heavier mass is only rough, and the interpolation's noise can make it far too light.", "In reality an actinide's 5f bands are much changed by spin–orbit coupling and by correlation, which are left out, so the figures for any edge that is made of them are only a rough guide.", "Coordinates of k are in the reciprocal axes of the conventional cell.", "The remaining notes are on the crystal's structure and ground state.", "Where empty 5f levels set the gap, that in r²SCAN+rVV10 can be far narrower than a hybrid functional's, and we haven't tested it against measurement.", "With spin–orbit coupling a gap in r²SCAN+rVV10 is usually too narrow, so it needn't be nearer the real one than the gap without."], "caution": "Some of these results are doubtful; see the notes after them.", "structure": {"cell": {"a": 11.145, "b": 7.411, "c": 5.449, "beta": 99.65}, "sites": [["Tl", "4i", 0.3347, 0, 0.6886], ["U", "2a", 0, 0, 0], ["O", "4i", 0.1239, 0, 0.2528], ["Cl", "8j", 0.1102, 0.2608, 0.7835]], "relaxed_in": "r²SCAN+rVV10", "starting_structure": "a calculated one, made by putting other elements into a structure from the Materials Project or the Crystallography Open Database and relaxing it with the learned potential PET-OMat"}, "values": {"electron_mass_mₑ": "over 50", "electron_masses_by_direction_mₑ": {"along b": "over 50", "at 7° from c": "over 50", "at 7° from the normal to the bc plane": "over 50"}, "electron_density_of_states_mass_mₑ": 33, "effective_density_of_conduction_states_at_300_K_per_cm3": 4.7e+21, "conduction_bottom_at": "zone-boundary point k = (0.5, 0.5, −0.5)", "distance_to_the_next_conduction_band_eV": 0.11, "hole_mass_mₑ": 1.7, "hole_masses_by_direction_mₑ": {"at 7° from a": 1.0, "at 7° from the normal to the ab plane": 2.4, "along b": 3.3}, "hole_density_of_states_mass_mₑ": 2.9, "effective_density_of_valence_states_at_300_K_per_cm3": 1.3e+20, "valence_top_at": "near k = (1, 0, −0.43)", "distance_to_the_next_valence_band_eV": 0.08}, "ground_state": {"method": "r²SCAN+rVV10", "program": "dft", "energy_above_hull_meV_per_atom": 0, "magnetic_order": "none"}, "notes_on_the_results": {"notes": ["Electrons, whose edge lies at the zone-boundary point k = (0.5, 0.5, −0.5): 80 mₑ along b, 210 at 7° from c and 530 at 7° from the normal to the bc plane, with a harmonic mean of 160. Their density-of-states mass, with all bands and valleys, is 32.5 mₑ. At the edge's own wavevector, the next band lies 0.14 eV higher. Among the states within 0.1 eV of the edge, that vertical distance falls to about 0.11 eV.", "HSE06 puts the conduction bottom at zone-boundary point k = (0.5, 0.5, 0), so the electrons' masses may differ from these."], "on_the_method": {"known_error": "We have no test on bands as narrow as its electrons', whose masses depend strongly on the functional, and whose real carriers often hop as small polarons."}}, "run_times": {"this_property": ["r²SCAN+rVV10 single point with band energies, 5 runs (9 atoms, 48 k-points): from 6 s (bands at 76 k-points) to 10 s (bands at 320 k-points) on 16 vCPUs (AMD EPYC), summing to 41 s.", "r²SCAN+rVV10 single point with band energies (9 atoms, 48 k-points, bands at 1 k-point): 11 s on 4 vCPUs (Intel Xeon).", "BoltzTraP2, band interpolation and Boltzmann transport (9 atoms, 7 bands, 593 irreducible k-points): 10 s on 4 vCPUs (AMD EPYC).", "Together these used 12 vCPU-minutes."]}}